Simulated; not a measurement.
{"formula": "MnPt3", "space_group": "Cmmm", "property": "magnetic ground state among collinear orders", "method": {"name": "r²SCAN", "program": "dft", "known_error": "On metals of V to Ni other than oxides and halides in our tests, it told rightly whether a magnet has a net moment or is an antiferromagnet in 82 of 96, made strong magnets' net moments 14% too large on average, and gave moments to 13 of 22 that have no magnetic order. Its competing phases and elements may have used any of our builds. Put on one zero, their energies agreed within 0.13 meV per atom in nine of ten, but about one magnetic run in fifty ended in another state."}, "notes": ["The moments are spins alone, and a site's is that within a sphere whose radius is about 0.4 of its atom's shortest bond.", "The values with spin–orbit coupling rest on a further run, with no atom moved and the spins started along c. All the others leave it out.", "Plain r²SCAN's moments in the antiferromagnetic metals that we tested were about right where the measured ones are large, but 1 to 2 μB too high where those are about 2 μB or less. Plain r²SCAN also gives moments, small or large, to many metals that have no magnetic order."], "caution": "Some of these results are doubtful; see the notes after them.", "structure": {"cell": {"a": 5.554, "b": 7.694, "c": 2.818}, "sites": [["Mn", "2a", 0, 0, 0], ["Pt", "2b", 0.5, 0, 0], ["Pt", "4f", 0.25, 0.25, 0.5]], "relaxed_in": "r²SCAN", "starting_structure": "a calculated one from the Alexandria database"}, "values": {"magnetic_order": "antiferromagnetic", "kind_of_order_is_decided_in_this_method": true, "net_moment_μB_per_formula_unit": 0.0, "site_moments_μB": {"Mn": [4.13, -4.13]}, "with_spin_orbit": {"sizes_of_spin_moments_μB": {"Mn": 4.12}}, "without_it_on_the_same_k_points": {"sizes_of_spin_moments_μB": {"Mn": 4.13}}, "list_of_orders": [{"order": "spins opposed in all of the Mn–Mn pairs at 2.84 Å and half at 4.74 Å", "energy_meV_per_magnetic_atom": -104}, {"order": "the ground state's order (spins opposed in all of the Mn–Mn pairs at 2.84 Å and none at 4.74 Å)", "energy_meV_per_magnetic_atom": -103}, {"order": "spins opposed in half of the Mn–Mn pairs at 2.84 Å and half at 4.74 Å", "energy_meV_per_magnetic_atom": -76}, {"order": "spins opposed in none of the Mn–Mn pairs at 2.84 Å and all at 4.74 Å", "energy_meV_per_magnetic_atom": -71}, {"order": "parallel spins", "energy_meV_per_magnetic_atom": 0}]}, "measured": ["Measured on MnPt3 (Pm-3m): net moment 1.01 μB/atom (give or take 0.08, on a bulk sample).", "Measured on MnPt3 (Cu3Au type, Pm-3m): saturation moment per atom 1.03 μB (77 K).", "Measured on MnPt3 (Pm-3m): saturation moment per atom 1.01 μB."], "ground_state": {"method": "r²SCAN", "program": "dft", "energy_above_hull_meV_per_atom": 59}, "notes_on_the_results": {"notes": ["By their coarse meshes of k-points, the list's energies can be several meV off.", "The crystal lies 59 meV per atom above another structure of this formula, a measured one (COD 1523341) in space group Pm-3m.", "Spins are opposed in all of the Mn–Mn pairs at 2.82 Å. The spins form alternating (001) layers, 2.8 Å apart.", "This is the lowest state found from nine collinear starts. The list's distances and energies, per Mn, are from rougher runs with fewer k-points, on the structure relaxed from parallel spins. With the two compared states relaxed and with the full k-points, this state lies 119 meV per Mn below parallel spins. The order that is lowest in the list has no final run to set against this one, so the pattern of the opposed spins is in doubt. The list leaves out further states, from −58 up.", "By our own fit to the orders' energies, the couplings compete. So a non-collinear order, which this search leaves out, may be lower."]}}